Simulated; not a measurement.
{"formula": "Tl6Br3ClF2", "space_group": "C2/m", "property": "refractive index and optical absorption", "method": {"name": "r²SCAN+rVV10 by independent particles, moved to HSE06's gap, without excitons, local fields, phonons or spin–orbit coupling", "program": "dft", "known_error": "In our tests on 54 crystals with direct gaps over 1.2 eV, it missed the refractive index measured below the gap by 3% on average, while Abbe numbers were about a quarter too high, and absorption near the edge was often only half the measured."}, "notes": ["If p, d or f levels of Tl form a band edge, spin–orbit coupling mixes them, which can shrink the spread between polarisations.", "The onsets share the error of HSE06's gap. In our tests on ten halides of Tl or Pb, HSE06 without spin–orbit coupling missed the measured gap by 0.3 eV on average, either way.", "In our tests on five halides of Tl or Pb, HSE06's gap with the coupling was 0.4 to 1.0 eV narrower than the measured one.", "The remaining notes are on the crystal's structure and ground state.", "Without spin–orbit coupling, the gap in r²SCAN+rVV10 of a halide of Tl or Pb is typically about 10% too narrow.", "With spin–orbit coupling a gap in r²SCAN+rVV10 is usually too narrow, so it needn't be nearer the real one than the gap without."], "caution": "Some of these results are doubtful; see the notes after them.", "structure": {"cell": {"a": 7.435, "b": 13.24, "c": 7.597, "beta": 110.29}, "sites": [["Tl", "4i", 0.2034, 0, 0.7013], ["Tl", "8j", 0.2434, 0.1817, 0.2905], ["Br", "2a", 0, 0, 0], ["Br", "4g", 0, 0.3507, 0], ["Cl", "2d", 0, 0.5, 0.5], ["F", "4h", 0, 0.1797, 0.5]], "relaxed_in": "r²SCAN+rVV10", "starting_structure": "a calculated one from the Alexandria database"}, "values": {"refractive_index_at_long_wavelengths": 2.24, "electronic_permittivity": 5.03, "refractive_index_at_589_nm": 2.4, "refractive_index_at_589_nm_by_polarisation": {"at 10° from a": 2.35, "along b": 2.36, "nearly perpendicular to the ab plane": 2.47}, "birefringence_at_long_wavelengths": 0.088, "birefringence_at_589_nm": 0.121, "abbe_number": null, "onset_of_direct_absorption_at_1_per_μm_eV": 2.66, "onset_above_band_gap_eV": 0.26, "onset_of_direct_absorption_at_10_per_μm_eV": 3.5, "direct_absorption_at_589_nm_per_μm": 0, "efficiency_of_an_ideal_solar_cell_0.5_μm_thick_by_direct_absorption_percent": 8.4}, "ground_state": {"method": "r²SCAN+rVV10", "program": "dft", "energy_above_hull_meV_per_atom": 63, "magnetic_order": "none"}, "notes_on_the_results": {"notes": ["Every transition is moved up by 0.38 eV, which makes the least direct gap 2.60 eV, as in HSE06. The band gap in HSE06 is 2.40 eV, and without phonons nothing is absorbed between the two.", "The transition across r²SCAN+rVV10's least direct gap, at Γ, is allowed: its Kane energy 2|p|²/m is 2.59 eV, as a mean over polarisations.", "Some polarisation reaches 1 per μm at 2.61 eV, and at 2.82 eV all of them do, a spread of 0.21 eV. The first polarisation lies at 34° from c and the last along b, 90° apart.", "Up to 10 eV, the mean ε₂, smoothed by 0.1 eV, has a peak of 7.2 at 5.1 eV.", "The mean index rises by 0.1690 from 656 to 486 nm, for an Abbe number of 8.3, which doesn't count, since the crystal absorbs at or near those wavelengths.", "Sunlight (AM1.5G) offers 7.5 mA/cm² above the band gap of 2.40 eV, of which a film 500 nm thick on a mirror, with no reflection at its front, absorbs 4.4 by direct transitions. With only the radiative loss of a perfect absorber with that gap, a film's efficiency would be 8.4%.", "Spin–orbit coupling, which is left out, narrows the least direct gap by 0.23 eV, and may move the onsets by as much."]}, "run_times": {"this_property": ["HSE06 single point with band energies (12 atoms, 3×3×3 k-mesh, bands at 2 k-points): 11 s on 16 vCPUs (AMD EPYC).", "r²SCAN+rVV10 single point with independent-particle optics (12 atoms, 60 k-points, 122 bands, k·p interpolation between the k-points): 31 s on 4 vCPUs (AMD EPYC).", "r²SCAN+rVV10 single point with independent-particle optics (12 atoms, 60 k-points, 1 k-point for the optics, 23 empty bands): 19 s on 4 vCPUs (AMD EPYC).", "Together these used 6.3 vCPU-minutes."]}}